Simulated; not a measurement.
{"material": "amorphous Si₀.₇Nd₀.₃O₁.₈₅ on GaN", "family": "amorphous insulators on GaN and silicon carbide", "design": {"channel": "GaN", "host": "Si", "guest": "Nd", "share": 0.3, "nitrogen": 0}, "what": "one periodic stack of amorphous Si₀.₇Nd₀.₃O₁.₈₅ and GaN(0001), with two interfaces", "formula": "Ga120Nd12H18N120O83Si28", "method": "Quenched from the melt with the learned potential PET-MAD, and partly relaxed in r²SCAN (our DFT code) with the channel's inner planes held. The barriers use this stack's line-up, HSE06 edges for the channel, and dielectric-dependent PBE0 edges for the vibrating glass. The channel is two mirrored halves, whose backs are capped with hydrogen and face each other across a gap.", "check_against_measurements": {"summary": "Barriers for holes were compared with 18 photoemission values from three groups, mostly of simple oxides on GaN. A change of insulator within one group's values was 0.63 eV off, against 1.03 eV for predicting no change, but among the metal oxides alone it was hardly better than predicting no change. Barriers for electrons failed the same check (1.6 eV off, no better than no change), and oxynitrides, the interface's own dipole and the other properties are unchecked.", "properties": {"barrier for holes": {"bar": "missed, with an error in a change of 0.63 eV, where 0.5 was allowed and predicting no change gives 1.03", "least_change_taken_as_resolved": "0.65 eV"}}, "failed": {"barrier for electrons": "an error in a change of 1.63 eV, against a bar of 0.50 and 1.60 for predicting no change"}}, "known_limit": "Against 12 measured cases on GaN and SiC, ten of this method's conduction edges were within about 0.8 eV, as often high as low. MgO's was about 3 eV too low, and that of an oxide of Al and Ti 1.5 eV too high. So a change in the barrier for electrons between insulators was no better than predicting none. Where our DFT code holds a lanthanide's 4f shell in the core, it uses pslibrary's PAW files with an added f projector. That projector was set by agreement with VASP, so a repeat in VASP isn't wholly independent.", "caveats": ["The learned potential treated Nd as La. DFT has Nd with its 4f shell in the core, so the edges leave out any 4f levels.", "By our own rule, a cell is partly crystallised if its cations' strongest Bragg peak is over half a perfect crystal's. Glassy ones have 0.15 to 0.4 of it, and some lie between.", "The hybrid's gaps of these glasses can miss those of real films by about 2 eV either way. Silica's is 9.9 eV against a measured 8.9 (Afanas'ev and Stesmans, 2000), and MgO's barriers on GaN are 2.3 eV for holes and 0.1 for electrons, against a measured 1.2 and 2.8 (Supardan and colleagues, 2019)."], "against_photoemission": "This very pair wasn't compared. In the check's SiO₂ on GaN, the barrier for holes is within 0.1 eV of the median of 2 series of measurements (whose values span 1.2 eV). This design may miss by another amount.", "quench_ps": 13.8, "partly_crystallised": false, "strongest_bragg_peak_of_the_cations": 0.262, "barriers_ev": {"electrons": 3.762, "holes": 0.877}, "r2scan_gap_at_one_k_point_ev": 0.846, "largest_force_left_ev_angstrom": 0.336, "structure_from_learned_potential": {"lattice_angstrom": [[9.567, 5.524, 0.0], [-9.567, 5.524, 0.0], [0.0, 0.0, 47.412]], "sites_fractional": [["Ga", 0.9967, 0.4971, 0.5921], ["Ga", 0.1696, 0.8314, 0.5926], ["Ga", 0.0018, 0.0033, 0.5905], ["Ga", 0.1657, 0.335, 0.5916], ["Ga", 0.3332, 0.665, 0.5882], ["Ga", 0.3333, 0.1635, 0.5962], ["Ga", 0.4957, 0.5017, 0.5929], ["Ga", 0.6715, 0.8371, 0.5924], ["Ga", 0.4981, 0.9976, 0.5911], ["Ga", 0.6637, 0.3319, 0.5908], ["Ga", 0.8303, 0.6626, 0.5905], ["Ga", 0.832, 0.1669, 0.5894], ["N", 0.1641, 0.6638, 0.5782], ["N", 0.3317, 0.9988, 0.5784], ["N", 0.171, 0.1694, 0.5793], ["N", 0.3329, 0.4997, 0.5768], ["N", 0.5031, 0.8327, 0.5781], ["N", 0.4964, 0.3341, 0.5801], ["N", 0.6645, 0.6669, 0.579], ["N", 0.8342, 0.9992, 0.5765], ["N", 0.6622, 0.1648, 0.578], ["N", 0.8312, 0.4972, 0.5769], ["N", 0.0014, 0.8321, 0.5799], ["N", 0.9995, 0.3342, 0.5778], ["Ga", 0.1655, 0.6663, 0.5368], ["Ga", 0.3329, 0.0005, 0.5374], ["Ga", 0.1684, 0.1676, 0.5377], ["Ga", 0.3335, 0.4994, 0.5363], ["Ga", 0.5014, 0.8339, 0.5367], ["Ga", 0.4986, 0.333, 0.538], ["Ga", 0.6657, 0.6666, 0.5373], ["Ga", 0.8333, 0.9994, 0.5363], ["Ga", 0.6658, 0.1664, 0.5367], ["Ga", 0.8331, 0.4992, 0.5365], ["Ga", 0.0006, 0.8332, 0.5374], ["Ga", 0.0005, 0.334, 0.5368], ["N", 0.0, 0.5, 0.5235], ["N", 0.1667, 0.8333, 0.5235], ["N", 0.0, 0.0, 0.5235], ["N", 0.1667, 0.3333, 0.5235], ["N", 0.3333, 0.6667, 0.5235], ["N", 0.3333, 0.1667, 0.5235], ["N", 0.5, 0.5, 0.5235], ["N", 0.6667, 0.8333, 0.5235], ["N", 0.5, 0.0, 0.5235], ["N", 0.6667, 0.3333, 0.5235], ["N", 0.8333, 0.6667, 0.5235], ["N", 0.8333, 0.1667, 0.5235], ["Ga", 0.0, 0.5, 0.4822], ["Ga", 0.1667, 0.8333, 0.4822], ["Ga", 0.0, 0.0, 0.4822], ["Ga", 0.1667, 0.3333, 0.4822], ["Ga", 0.3333, 0.6667, 0.4822], ["Ga", 0.3333, 0.1667, 0.4822], ["Ga", 0.5, 0.5, 0.4822], ["Ga", 0.6667, 0.8333, 0.4822], ["Ga", 0.5, 0.0, 0.4822], ["Ga", 0.6667, 0.3333, 0.4822], ["Ga", 0.8333, 0.6667, 0.4822], ["Ga", 0.8333, 0.1667, 0.4822], ["N", 0.1667, 0.6667, 0.4687], ["N", 0.3333, 1.0, 0.4687], ["N", 0.1667, 0.1667, 0.4687], ["N", 0.3333, 0.5, 0.4687], ["N", 0.5, 0.8333, 0.4687], ["N", 0.5, 0.3333, 0.4687], ["N", 0.6667, 0.6667, 0.4687], ["N", 0.8333, 1.0, 0.4687], ["N", 0.6667, 0.1667, 0.4687], ["N", 0.8333, 0.5, 0.4687], ["N", 0.0, 0.8333, 0.4687], ["N", 1.0, 0.3333, 0.4687], ["Ga", 0.1667, 0.6667, 0.4274], ["Ga", 0.3333, 1.0, 0.4274], ["Ga", 0.1667, 0.1667, 0.4274], ["Ga", 0.3333, 0.5, 0.4274], ["Ga", 0.5, 0.8333, 0.4274], ["Ga", 0.5, 0.3333, 0.4274], ["Ga", 0.6667, 0.6667, 0.4274], ["Ga", 0.8333, 1.0, 0.4274], ["Ga", 0.6667, 0.1667, 0.4274], ["Ga", 0.8333, 0.5, 0.4274], ["Ga", 0.0, 0.8333, 0.4274], ["Ga", 1.0, 0.3333, 0.4274], ["N", 0.0, 0.5, 0.4139], ["N", 0.1667, 0.8333, 0.4139], ["N", 0.0, 0.0, 0.4139], ["N", 0.1667, 0.3333, 0.4139], ["N", 0.3333, 0.6667, 0.4139], ["N", 0.3333, 0.1667, 0.4139], ["N", 0.5, 0.5, 0.4139], ["N", 0.6667, 0.8333, 0.4139], ["N", 0.5, 0.0, 0.4139], ["N", 0.6667, 0.3333, 0.4139], ["N", 0.8333, 0.6667, 0.4139], ["N", 0.8333, 0.1667, 0.4139], ["Ga", 0.0, 0.5, 0.3727], ["Ga", 0.1667, 0.8333, 0.3727], ["Ga", 0.0, 0.0, 0.3727], ["Ga", 0.1667, 0.3333, 0.3727], ["Ga", 0.3333, 0.6667, 0.3727], ["Ga", 0.3333, 0.1667, 0.3727], ["Ga", 0.5, 0.5, 0.3727], ["Ga", 0.6667, 0.8333, 0.3727], ["Ga", 0.5, 0.0, 0.3727], ["Ga", 0.6667, 0.3333, 0.3727], ["Ga", 0.8333, 0.6667, 0.3727], ["Ga", 0.8333, 0.1667, 0.3727], ["N", 0.1667, 0.6667, 0.3592], ["N", 0.3333, 1.0, 0.3592], ["N", 0.1667, 0.1667, 0.3592], ["N", 0.3333, 0.5, 0.3592], ["N", 0.5, 0.8333, 0.3592], ["N", 0.5, 0.3333, 0.3592], ["N", 0.6667, 0.6667, 0.3592], ["N", 0.8333, 1.0, 0.3592], ["N", 0.6667, 0.1667, 0.3592], ["N", 0.8333, 0.5, 0.3592], ["N", 0.0, 0.8333, 0.3592], ["N", 1.0, 0.3333, 0.3592], ["H", 0.3333, 1.0, 0.3376], ["H", 0.1667, 0.1667, 0.3376], ["H", 0.3333, 0.5, 0.3376], ["H", 0.5, 0.8333, 0.3376], ["H", 0.6667, 0.6667, 0.3376], ["H", 0.6667, 0.1667, 0.3376], ["H", 0.8333, 0.5, 0.3376], ["H", 0.0, 0.8333, 0.3376], ["H", 1.0, 0.3333, 0.3376], ["Ga", 0.0041, 0.4961, 0.0012], ["Ga", 0.1672, 0.8274, 0.0012], ["Ga", 0.0095, 0.9978, 0.9985], ["Ga", 0.1651, 0.3263, 0.0016], ["Ga", 0.3343, 0.6648, 0.0044], ["Ga", 0.3341, 0.1622, 0.9991], ["Ga", 0.5044, 0.4995, 0.0058], ["Ga", 0.6663, 0.8413, 0.9999], ["Ga", 0.5033, 0.9957, 0.0056], ["Ga", 0.6784, 0.3348, 0.9977], ["Ga", 0.8382, 0.6653, 0.9993], ["Ga", 0.8399, 0.1652, 0.9978], ["N", 0.168, 0.662, 0.0157], ["N", 0.3356, 0.9967, 0.0137], ["N", 0.1715, 0.1634, 0.0144], ["N", 0.3358, 0.4967, 0.0137], ["N", 0.499, 0.8293, 0.0167], ["N", 0.5064, 0.3316, 0.0113], ["N", 0.6692, 0.6714, 0.0119], ["N", 0.8398, 0.998, 0.012], ["N", 0.6697, 0.1654, 0.0125], ["N", 0.8378, 0.4991, 0.0138], ["N", 0.0014, 0.8288, 0.0137], ["N", 0.0008, 0.3297, 0.0144], ["Ga", 0.1657, 0.666, 0.056], ["Ga", 0.3324, 0.9993, 0.0553], ["Ga", 0.1666, 0.1653, 0.0549], ["Ga", 0.3321, 0.4987, 0.0559], ["Ga", 0.5003, 0.8326, 0.057], ["Ga", 0.5008, 0.331, 0.0547], ["Ga", 0.669, 0.6693, 0.0549], ["Ga", 0.8355, 0.0008, 0.0539], ["Ga", 0.669, 0.1683, 0.0547], ["Ga", 0.8343, 0.5002, 0.0546], ["Ga", 0.0, 0.8331, 0.0546], ["Ga", 0.9995, 0.3328, 0.055], ["N", 0.0, 0.5, 0.0683], ["N", 0.1667, 0.8333, 0.0683], ["N", 0.0, 0.0, 0.0683], ["N", 0.1667, 0.3333, 0.0683], ["N", 0.3333, 0.6667, 0.0683], ["N", 0.3333, 0.1667, 0.0683], ["N", 0.5, 0.5, 0.0683], ["N", 0.6667, 0.8333, 0.0683], ["N", 0.5, 0.0, 0.0683], ["N", 0.6667, 0.3333, 0.0683], ["N", 0.8333, 0.6667, 0.0683], ["N", 0.8333, 0.1667, 0.0683], ["Ga", 0.0, 0.5, 0.1096], ["Ga", 0.1667, 0.8333, 0.1096], ["Ga", 0.0, 0.0, 0.1096], ["Ga", 0.1667, 0.3333, 0.1096], ["Ga", 0.3333, 0.6667, 0.1096], ["Ga", 0.3333, 0.1667, 0.1096], ["Ga", 0.5, 0.5, 0.1096], ["Ga", 0.6667, 0.8333, 0.1096], ["Ga", 0.5, 0.0, 0.1096], ["Ga", 0.6667, 0.3333, 0.1096], ["Ga", 0.8333, 0.6667, 0.1096], ["Ga", 0.8333, 0.1667, 0.1096], ["N", 0.1667, 0.6667, 0.1231], ["N", 0.3333, 1.0, 0.1231], ["N", 0.1667, 0.1667, 0.1231], ["N", 0.3333, 0.5, 0.1231], ["N", 0.5, 0.8333, 0.1231], ["N", 0.5, 0.3333, 0.1231], ["N", 0.6667, 0.6667, 0.1231], ["N", 0.8333, 1.0, 0.1231], ["N", 0.6667, 0.1667, 0.1231], ["N", 0.8333, 0.5, 0.1231], ["N", 0.0, 0.8333, 0.1231], ["N", 1.0, 0.3333, 0.1231], ["Ga", 0.1667, 0.6667, 0.1643], ["Ga", 0.3333, 1.0, 0.1643], ["Ga", 0.1667, 0.1667, 0.1643], ["Ga", 0.3333, 0.5, 0.1643], ["Ga", 0.5, 0.8333, 0.1643], ["Ga", 0.5, 0.3333, 0.1643], ["Ga", 0.6667, 0.6667, 0.1643], ["Ga", 0.8333, 1.0, 0.1643], ["Ga", 0.6667, 0.1667, 0.1643], ["Ga", 0.8333, 0.5, 0.1643], ["Ga", 0.0, 0.8333, 0.1643], ["Ga", 1.0, 0.3333, 0.1643], ["N", 0.0, 0.5, 0.1778], ["N", 0.1667, 0.8333, 0.1778], ["N", 0.0, 0.0, 0.1778], ["N", 0.1667, 0.3333, 0.1778], ["N", 0.3333, 0.6667, 0.1778], ["N", 0.3333, 0.1667, 0.1778], ["N", 0.5, 0.5, 0.1778], ["N", 0.6667, 0.8333, 0.1778], ["N", 0.5, 0.0, 0.1778], ["N", 0.6667, 0.3333, 0.1778], ["N", 0.8333, 0.6667, 0.1778], ["N", 0.8333, 0.1667, 0.1778], ["Ga", 0.0, 0.5, 0.2191], ["Ga", 0.1667, 0.8333, 0.2191], ["Ga", 0.0, 0.0, 0.2191], ["Ga", 0.1667, 0.3333, 0.2191], ["Ga", 0.3333, 0.6667, 0.2191], ["Ga", 0.3333, 0.1667, 0.2191], ["Ga", 0.5, 0.5, 0.2191], ["Ga", 0.6667, 0.8333, 0.2191], ["Ga", 0.5, 0.0, 0.2191], ["Ga", 0.6667, 0.3333, 0.2191], ["Ga", 0.8333, 0.6667, 0.2191], ["Ga", 0.8333, 0.1667, 0.2191], ["N", 0.1667, 0.6667, 0.2326], ["N", 0.3333, 1.0, 0.2326], ["N", 0.1667, 0.1667, 0.2326], ["N", 0.3333, 0.5, 0.2326], ["N", 0.5, 0.8333, 0.2326], ["N", 0.5, 0.3333, 0.2326], ["N", 0.6667, 0.6667, 0.2326], ["N", 0.8333, 1.0, 0.2326], ["N", 0.6667, 0.1667, 0.2326], ["N", 0.8333, 0.5, 0.2326], ["N", 0.0, 0.8333, 0.2326], ["N", 1.0, 0.3333, 0.2326], ["H", 0.3333, 1.0, 0.2541], ["H", 0.1667, 0.1667, 0.2541], ["H", 0.3333, 0.5, 0.2541], ["H", 0.5, 0.8333, 0.2541], ["H", 0.6667, 0.6667, 0.2541], ["H", 0.6667, 0.1667, 0.2541], ["H", 0.8333, 0.5, 0.2541], ["H", 0.0, 0.8333, 0.2541], ["H", 1.0, 0.3333, 0.2541], ["Si", 0.8204, 0.4889, 0.6403], ["O", 0.893, 0.8925, 0.8228], ["O", 0.457, 0.8093, 0.9163], ["O", 0.3674, 0.8306, 0.6751], ["Si", 0.3183, 0.514, 0.6436], ["O", 0.088, 0.1612, 0.8204], ["O", 0.3111, 0.1331, 0.6956], ["O", 0.5603, 0.6672, 0.9434], ["O", 0.8408, 0.5213, 0.9136], ["O", 0.7674, 0.5992, 0.778], ["O", 0.5966, 0.1479, 0.8776], ["Nd", 0.6769, 0.675, 0.6672], ["O", 0.0807, 0.3696, 0.8462], ["O", 0.2603, 0.0772, 0.7524], ["Si", 0.4965, 0.7697, 0.9462], ["O", 0.2, 0.9452, 0.9202], ["Nd", 0.151, 0.437, 0.716], ["O", 0.3432, 0.1417, 0.6339], ["Si", 0.3407, 0.8193, 0.6418], ["O", 0.338, 0.6778, 0.9632], ["O", 0.2544, 0.6727, 0.724], ["O", 0.3127, 0.0245, 0.8012], ["O", 0.8373, 0.1342, 0.8845], ["Nd", 0.2496, 0.4108, 0.8064], ["O", 0.4029, 0.9389, 0.7279], ["Nd", 0.4231, 0.0404, 0.8433], ["O", 0.9326, 0.4137, 0.7087], ["O", 0.158, 0.8254, 0.7019], ["O", 0.3049, 0.3613, 0.8667], ["O", 0.6031, 0.8918, 0.9666], ["Si", 0.7572, 0.0408, 0.6959], ["O", 0.9897, 0.0188, 0.6293], ["Nd", 0.6512, 0.1407, 0.7461], ["O", 0.6572, 0.1011, 0.6871], ["Si", 0.7241, 0.1373, 0.8637], ["Si", 0.6461, 0.7831, 0.7269], ["O", 0.0654, 0.036, 0.7196], ["O", 0.0044, 0.8151, 0.7545], ["O", 0.8287, 0.0757, 0.8029], ["Si", 0.4903, 0.7239, 0.7802], ["O", 0.8025, 0.6192, 0.6286], ["O", 0.8031, 0.2692, 0.842], ["O", 0.9979, 0.0323, 0.7726], ["Si", 0.51, 0.5325, 0.9224], ["O", 0.0127, 0.6036, 0.766], ["O", 0.3339, 0.6718, 0.6299], ["Si", 0.3584, 0.157, 0.7801], ["O", 0.3456, 0.7125, 0.7895], ["O", 0.8213, 0.3341, 0.7694], ["O", 0.4671, 0.5303, 0.6314], ["Si", 0.2963, 0.8149, 0.7062], ["O", 0.5356, 0.5777, 0.89], ["Nd", 0.8715, 0.2942, 0.9237], ["O", 0.3475, 0.4396, 0.9284], ["O", 0.4812, 0.5742, 0.7784], ["Si", 0.179, 0.659, 0.9514], ["O", 0.8194, 0.643, 0.9613], ["Si", 0.8076, 0.4446, 0.7059], ["Si", 0.8955, 0.6455, 0.7564], ["Nd", 0.2504, 0.8297, 0.7656], ["O", 0.9638, 0.4999, 0.87], ["O", 0.2155, 0.0148, 0.8661], ["O", 0.825, 0.5735, 0.7266], ["O", 0.3309, 0.1345, 0.9614], ["Si", 0.1904, 0.3118, 0.932], ["O", 0.3334, 0.6203, 0.8753], ["Si", 0.9595, 0.4061, 0.8424], ["O", 0.1978, 0.8176, 0.632], ["O", 0.5565, 0.8102, 0.7507], ["O", 0.6806, 0.3423, 0.6305], ["O", 0.6544, 0.8657, 0.698], ["Si", 0.1738, 0.8906, 0.888], ["O", 0.821, 0.0961, 0.7265], ["Si", 0.1902, 0.0514, 0.9424], ["O", 0.188, 0.6479, 0.9178], ["Si", 0.4086, 0.5267, 0.8666], ["O", 0.8411, 0.1757, 0.9606], ["O", 0.7826, 0.5896, 0.8606], ["O", 0.8844, 0.8039, 0.6782], ["O", 0.4734, 0.5714, 0.8358], ["O", 0.6387, 0.9939, 0.8439], ["Nd", 0.0844, 0.1781, 0.8696], ["O", 0.8745, 0.0567, 0.6731], ["Nd", 0.5114, 0.1667, 0.6667], ["O", 0.2925, 0.8402, 0.8794], ["O", 0.5634, 0.0238, 0.794], ["Nd", 0.7138, 0.6667, 0.8219], ["O", 0.0506, 0.5144, 0.9629], ["O", 0.1852, 0.3874, 0.6286], ["O", 0.5922, 0.4571, 0.9332], ["Si", 0.2378, 0.1484, 0.7236], ["O", 0.5157, 0.2289, 0.7678], ["Si", 0.8499, 0.0225, 0.6397], ["O", 0.4752, 0.9595, 0.6297], ["O", 0.9635, 0.4997, 0.6303], ["Nd", 0.1024, 0.9407, 0.6685], ["Si", 0.6645, 0.9828, 0.8098], ["O", 0.6463, 0.3252, 0.7133], ["O", 0.1814, 0.1658, 0.9214], ["Si", 0.9655, 0.9368, 0.7452], ["Si", 0.751, 0.5049, 0.9423], ["O", 0.1007, 0.4208, 0.7701], ["O", 0.8015, 0.8397, 0.7396], ["O", 0.3059, 0.5157, 0.6767], ["O", 0.7328, 0.3688, 0.9598], ["O", 0.9844, 0.4883, 0.8129], ["Si", 0.9546, 0.0361, 0.8051], ["O", 0.0867, 0.3277, 0.9111], ["O", 0.1844, 0.7947, 0.9641], ["O", 0.0526, 0.9804, 0.9622], ["O", 0.1541, 0.3047, 0.9645], ["O", 0.7145, 0.8654, 0.6316], ["Si", 0.9734, 0.4462, 0.779], ["Si", 0.3188, 0.7251, 0.8959], ["O", 0.8263, 0.1431, 0.627], ["O", 0.615, 0.8177, 0.8037], ["O", 0.5831, 0.6235, 0.7172], ["O", 0.282, 0.3082, 0.7304], ["Si", 0.8966, 0.5935, 0.8811], ["Nd", 0.5446, 0.4398, 0.7482], ["O", 0.0209, 0.754, 0.8863], ["O", 0.3526, 0.2889, 0.7923], ["O", 0.7956, 0.4972, 0.6739]]}, "structure_after_r2scan": {"lattice_angstrom": [[9.567, 5.524, 0.0], [-9.567, 5.524, 0.0], [0.0, 0.0, 47.412]], "sites_fractional": [["Ga", 0.9946, 0.4989, 0.5931], ["Ga", 0.1687, 0.8336, 0.5929], ["Ga", 0.0015, 0.0052, 0.5915], ["Ga", 0.1658, 0.3373, 0.592], ["Ga", 0.3328, 0.6669, 0.5888], ["Ga", 0.3322, 0.164, 0.5964], ["Ga", 0.4958, 0.5044, 0.5938], ["Ga", 0.6715, 0.839, 0.5926], ["Ga", 0.497, 0.9984, 0.5909], ["Ga", 0.6624, 0.3326, 0.5908], ["Ga", 0.8283, 0.6639, 0.5912], ["Ga", 0.8327, 0.1684, 0.5894], ["N", 0.1631, 0.6652, 0.5787], ["N", 0.3306, 0.9998, 0.5781], ["N", 0.1698, 0.1709, 0.5795], ["N", 0.3336, 0.5022, 0.5771], ["N", 0.5029, 0.8334, 0.578], ["N", 0.4954, 0.3359, 0.5802], ["N", 0.6637, 0.6685, 0.5791], ["N", 0.8345, 0.0003, 0.5766], ["N", 0.6624, 0.1661, 0.578], ["N", 0.8301, 0.499, 0.5772], ["N", 0.0002, 0.8335, 0.5803], ["N", 0.9999, 0.3375, 0.578], ["Ga", 0.1652, 0.6663, 0.5373], ["Ga", 0.3326, 0.0006, 0.5375], ["Ga", 0.1682, 0.1677, 0.5381], ["Ga", 0.3337, 0.4998, 0.5367], ["Ga", 0.5014, 0.8338, 0.5369], ["Ga", 0.4982, 0.3334, 0.5384], ["Ga", 0.6655, 0.6667, 0.5377], ["Ga", 0.8334, 0.9995, 0.5365], ["Ga", 0.6658, 0.1666, 0.5369], ["Ga", 0.8332, 0.4997, 0.5368], ["Ga", 0.0004, 0.8335, 0.5379], ["Ga", 0.0008, 0.3348, 0.5372], ["N", 0.0, 0.5, 0.5235], ["N", 0.1667, 0.8333, 0.5235], ["N", 0.0, 0.0, 0.5235], ["N", 0.1667, 0.3333, 0.5235], ["N", 0.3333, 0.6667, 0.5235], ["N", 0.3333, 0.1667, 0.5235], ["N", 0.5, 0.5, 0.5235], ["N", 0.6667, 0.8333, 0.5235], ["N", 0.5, 0.0, 0.5235], ["N", 0.6667, 0.3333, 0.5235], ["N", 0.8333, 0.6667, 0.5235], ["N", 0.8333, 0.1667, 0.5235], ["Ga", 0.0, 0.5, 0.4822], ["Ga", 0.1667, 0.8333, 0.4822], ["Ga", 0.0, 0.0, 0.4822], ["Ga", 0.1667, 0.3333, 0.4822], ["Ga", 0.3333, 0.6667, 0.4822], ["Ga", 0.3333, 0.1667, 0.4822], ["Ga", 0.5, 0.5, 0.4822], ["Ga", 0.6667, 0.8333, 0.4822], ["Ga", 0.5, 0.0, 0.4822], ["Ga", 0.6667, 0.3333, 0.4822], ["Ga", 0.8333, 0.6667, 0.4822], ["Ga", 0.8333, 0.1667, 0.4822], ["N", 0.1667, 0.6667, 0.4687], ["N", 0.3333, 1.0, 0.4687], ["N", 0.1667, 0.1667, 0.4687], ["N", 0.3333, 0.5, 0.4687], ["N", 0.5, 0.8333, 0.4687], ["N", 0.5, 0.3333, 0.4687], ["N", 0.6667, 0.6667, 0.4687], ["N", 0.8333, 1.0, 0.4687], ["N", 0.6667, 0.1667, 0.4687], ["N", 0.8333, 0.5, 0.4687], ["N", 0.0, 0.8333, 0.4687], ["N", 1.0, 0.3333, 0.4687], ["Ga", 0.1667, 0.6667, 0.4274], ["Ga", 0.3333, 1.0, 0.4274], ["Ga", 0.1667, 0.1667, 0.4274], ["Ga", 0.3333, 0.5, 0.4274], ["Ga", 0.5, 0.8333, 0.4274], ["Ga", 0.5, 0.3333, 0.4274], ["Ga", 0.6667, 0.6667, 0.4274], ["Ga", 0.8333, 1.0, 0.4274], ["Ga", 0.6667, 0.1667, 0.4274], ["Ga", 0.8333, 0.5, 0.4274], ["Ga", 0.0, 0.8333, 0.4274], ["Ga", 1.0, 0.3333, 0.4274], ["N", 0.0, 0.5, 0.4139], ["N", 0.1667, 0.8333, 0.4139], ["N", 0.0, 0.0, 0.4139], ["N", 0.1667, 0.3333, 0.4139], ["N", 0.3333, 0.6667, 0.4139], ["N", 0.3333, 0.1667, 0.4139], ["N", 0.5, 0.5, 0.4139], ["N", 0.6667, 0.8333, 0.4139], ["N", 0.5, 0.0, 0.4139], ["N", 0.6667, 0.3333, 0.4139], ["N", 0.8333, 0.6667, 0.4139], ["N", 0.8333, 0.1667, 0.4139], ["Ga", 0.0, 0.5, 0.3727], ["Ga", 0.1667, 0.8333, 0.3727], ["Ga", 0.0, 0.0, 0.3727], ["Ga", 0.1667, 0.3333, 0.3727], ["Ga", 0.3333, 0.6667, 0.3727], ["Ga", 0.3333, 0.1667, 0.3727], ["Ga", 0.5, 0.5, 0.3727], ["Ga", 0.6667, 0.8333, 0.3727], ["Ga", 0.5, 0.0, 0.3727], ["Ga", 0.6667, 0.3333, 0.3727], ["Ga", 0.8333, 0.6667, 0.3727], ["Ga", 0.8333, 0.1667, 0.3727], ["N", 0.1667, 0.6667, 0.3592], ["N", 0.3333, 1.0, 0.3592], ["N", 0.1667, 0.1667, 0.3592], ["N", 0.3333, 0.5, 0.3592], ["N", 0.5, 0.8333, 0.3592], ["N", 0.5, 0.3333, 0.3592], ["N", 0.6667, 0.6667, 0.3592], ["N", 0.8333, 1.0, 0.3592], ["N", 0.6667, 0.1667, 0.3592], ["N", 0.8333, 0.5, 0.3592], ["N", 0.0, 0.8333, 0.3592], ["N", 1.0, 0.3333, 0.3592], ["H", 0.3333, 1.0, 0.3376], ["H", 0.1667, 0.1667, 0.3376], ["H", 0.3333, 0.5, 0.3376], ["H", 0.5, 0.8333, 0.3376], ["H", 0.6667, 0.6667, 0.3376], ["H", 0.6667, 0.1667, 0.3376], ["H", 0.8333, 0.5, 0.3376], ["H", 0.0, 0.8333, 0.3376], ["H", 1.0, 0.3333, 0.3376], ["Ga", 0.0023, 0.4965, 0.0008], ["Ga", 0.1673, 0.8315, 0.0011], ["Ga", 0.0085, 0.0008, 0.9975], ["Ga", 0.1638, 0.3268, 0.0016], ["Ga", 0.3313, 0.6656, 0.0032], ["Ga", 0.3328, 0.1609, 0.9985], ["Ga", 0.5021, 0.4983, 0.0046], ["Ga", 0.6663, 0.8369, 0.003], ["Ga", 0.5071, 0.9948, 0.9995], ["Ga", 0.6765, 0.3355, 0.9968], ["Ga", 0.8414, 0.6677, 0.9991], ["Ga", 0.8377, 0.1698, 0.9965], ["N", 0.1668, 0.6639, 0.0153], ["N", 0.3398, 0.9969, 0.0127], ["N", 0.1708, 0.1639, 0.0143], ["N", 0.3353, 0.4989, 0.0132], ["N", 0.4991, 0.827, 0.016], ["N", 0.5043, 0.3315, 0.0113], ["N", 0.6695, 0.6683, 0.0122], ["N", 0.8377, 0.0003, 0.0113], ["N", 0.6675, 0.1665, 0.0121], ["N", 0.8365, 0.4996, 0.0135], ["N", 0.0016, 0.8334, 0.0137], ["N", 0.0002, 0.3315, 0.0145], ["Ga", 0.1655, 0.6662, 0.0556], ["Ga", 0.3345, 0.9995, 0.0542], ["Ga", 0.1669, 0.1654, 0.0547], ["Ga", 0.3322, 0.4994, 0.0554], ["Ga", 0.4996, 0.8333, 0.0563], ["Ga", 0.5007, 0.3307, 0.0542], ["Ga", 0.6685, 0.6679, 0.0552], ["Ga", 0.8361, 0.0023, 0.0539], ["Ga", 0.6673, 0.1673, 0.0536], ["Ga", 0.8338, 0.4996, 0.0544], ["Ga", 0.0002, 0.8339, 0.0545], ["Ga", 0.9991, 0.333, 0.0548], ["N", 0.0, 0.5, 0.0683], ["N", 0.1667, 0.8333, 0.0683], ["N", 0.0, 0.0, 0.0683], ["N", 0.1667, 0.3333, 0.0683], ["N", 0.3333, 0.6667, 0.0683], ["N", 0.3333, 0.1667, 0.0683], ["N", 0.5, 0.5, 0.0683], ["N", 0.6667, 0.8333, 0.0683], ["N", 0.5, 0.0, 0.0683], ["N", 0.6667, 0.3333, 0.0683], ["N", 0.8333, 0.6667, 0.0683], ["N", 0.8333, 0.1667, 0.0683], ["Ga", 0.0, 0.5, 0.1096], ["Ga", 0.1667, 0.8333, 0.1096], ["Ga", 0.0, 0.0, 0.1096], ["Ga", 0.1667, 0.3333, 0.1096], ["Ga", 0.3333, 0.6667, 0.1096], ["Ga", 0.3333, 0.1667, 0.1096], ["Ga", 0.5, 0.5, 0.1096], ["Ga", 0.6667, 0.8333, 0.1096], ["Ga", 0.5, 0.0, 0.1096], ["Ga", 0.6667, 0.3333, 0.1096], ["Ga", 0.8333, 0.6667, 0.1096], ["Ga", 0.8333, 0.1667, 0.1096], ["N", 0.1667, 0.6667, 0.1231], ["N", 0.3333, 1.0, 0.1231], ["N", 0.1667, 0.1667, 0.1231], ["N", 0.3333, 0.5, 0.1231], ["N", 0.5, 0.8333, 0.1231], ["N", 0.5, 0.3333, 0.1231], ["N", 0.6667, 0.6667, 0.1231], ["N", 0.8333, 1.0, 0.1231], ["N", 0.6667, 0.1667, 0.1231], ["N", 0.8333, 0.5, 0.1231], ["N", 0.0, 0.8333, 0.1231], ["N", 1.0, 0.3333, 0.1231], ["Ga", 0.1667, 0.6667, 0.1643], ["Ga", 0.3333, 1.0, 0.1643], ["Ga", 0.1667, 0.1667, 0.1643], ["Ga", 0.3333, 0.5, 0.1643], ["Ga", 0.5, 0.8333, 0.1643], ["Ga", 0.5, 0.3333, 0.1643], ["Ga", 0.6667, 0.6667, 0.1643], ["Ga", 0.8333, 1.0, 0.1643], ["Ga", 0.6667, 0.1667, 0.1643], ["Ga", 0.8333, 0.5, 0.1643], ["Ga", 0.0, 0.8333, 0.1643], ["Ga", 1.0, 0.3333, 0.1643], ["N", 0.0, 0.5, 0.1778], ["N", 0.1667, 0.8333, 0.1778], ["N", 0.0, 0.0, 0.1778], ["N", 0.1667, 0.3333, 0.1778], ["N", 0.3333, 0.6667, 0.1778], ["N", 0.3333, 0.1667, 0.1778], ["N", 0.5, 0.5, 0.1778], ["N", 0.6667, 0.8333, 0.1778], ["N", 0.5, 0.0, 0.1778], ["N", 0.6667, 0.3333, 0.1778], ["N", 0.8333, 0.6667, 0.1778], ["N", 0.8333, 0.1667, 0.1778], ["Ga", 0.0, 0.5, 0.2191], ["Ga", 0.1667, 0.8333, 0.2191], ["Ga", 0.0, 0.0, 0.2191], ["Ga", 0.1667, 0.3333, 0.2191], ["Ga", 0.3333, 0.6667, 0.2191], ["Ga", 0.3333, 0.1667, 0.2191], ["Ga", 0.5, 0.5, 0.2191], ["Ga", 0.6667, 0.8333, 0.2191], ["Ga", 0.5, 0.0, 0.2191], ["Ga", 0.6667, 0.3333, 0.2191], ["Ga", 0.8333, 0.6667, 0.2191], ["Ga", 0.8333, 0.1667, 0.2191], ["N", 0.1667, 0.6667, 0.2326], ["N", 0.3333, 1.0, 0.2326], ["N", 0.1667, 0.1667, 0.2326], ["N", 0.3333, 0.5, 0.2326], ["N", 0.5, 0.8333, 0.2326], ["N", 0.5, 0.3333, 0.2326], ["N", 0.6667, 0.6667, 0.2326], ["N", 0.8333, 1.0, 0.2326], ["N", 0.6667, 0.1667, 0.2326], ["N", 0.8333, 0.5, 0.2326], ["N", 0.0, 0.8333, 0.2326], ["N", 1.0, 0.3333, 0.2326], ["H", 0.3333, 1.0, 0.2541], ["H", 0.1667, 0.1667, 0.2541], ["H", 0.3333, 0.5, 0.2541], ["H", 0.5, 0.8333, 0.2541], ["H", 0.6667, 0.6667, 0.2541], ["H", 0.6667, 0.1667, 0.2541], ["H", 0.8333, 0.5, 0.2541], ["H", 0.0, 0.8333, 0.2541], ["H", 1.0, 0.3333, 0.2541], ["Si", 0.8105, 0.4908, 0.6413], ["O", 0.8746, 0.8978, 0.8189], ["O", 0.4326, 0.8327, 0.9153], ["O", 0.3613, 0.834, 0.6751], ["Si", 0.3193, 0.5198, 0.6444], ["O", 0.0576, 0.1749, 0.8212], ["O", 0.3054, 0.1519, 0.6937], ["O", 0.5562, 0.7164, 0.9447], ["O", 0.8167, 0.5265, 0.9121], ["O", 0.7478, 0.6175, 0.7773], ["O", 0.5815, 0.1539, 0.8704], ["Nd", 0.6842, 0.6938, 0.6681], ["O", 0.0891, 0.3984, 0.8478], ["O", 0.2588, 0.0931, 0.75], ["Si", 0.4757, 0.8055, 0.9459], ["O", 0.1854, 0.9581, 0.9182], ["Nd", 0.1543, 0.4625, 0.7165], ["O", 0.3363, 0.1397, 0.6339], ["Si", 0.3381, 0.8239, 0.6419], ["O", 0.3218, 0.6936, 0.9626], ["O", 0.2617, 0.6932, 0.7249], ["O", 0.2992, 0.0373, 0.7989], ["O", 0.831, 0.1683, 0.8872], ["Nd", 0.2325, 0.4225, 0.8057], ["O", 0.4179, 0.9615, 0.7283], ["Nd", 0.4017, 0.0328, 0.8403], ["O", 0.9393, 0.4383, 0.7082], ["O", 0.1734, 0.8532, 0.7057], ["O", 0.3004, 0.3778, 0.8725], ["O", 0.56, 0.9369, 0.9662], ["Si", 0.7315, 0.0473, 0.6928], ["O", 0.9923, 0.0208, 0.6305], ["Nd", 0.6416, 0.152, 0.752], ["O", 0.6413, 0.0992, 0.6762], ["Si", 0.7219, 0.1515, 0.8627], ["Si", 0.6377, 0.7999, 0.7265], ["O", 0.0612, 0.0552, 0.7182], ["O", 0.9864, 0.8252, 0.7519], ["O", 0.8058, 0.0731, 0.7966], ["Si", 0.4662, 0.7396, 0.7795], ["O", 0.7908, 0.6194, 0.6292], ["O", 0.8114, 0.2774, 0.8401], ["O", 0.0016, 0.052, 0.7717], ["Si", 0.505, 0.5721, 0.9254], ["O", 0.9993, 0.6222, 0.7668], ["O", 0.3298, 0.6744, 0.6302], ["Si", 0.3475, 0.1727, 0.7789], ["O", 0.3295, 0.7467, 0.7873], ["O", 0.8178, 0.3531, 0.77], ["O", 0.4704, 0.5387, 0.6324], ["Si", 0.3105, 0.8367, 0.7071], ["O", 0.5263, 0.6059, 0.8925], ["Nd", 0.8757, 0.3227, 0.9239], ["O", 0.3442, 0.4719, 0.9329], ["O", 0.4448, 0.5832, 0.778], ["Si", 0.1617, 0.6684, 0.9507], ["O", 0.8346, 0.6585, 0.9612], ["Si", 0.7998, 0.4459, 0.7072], ["Si", 0.8769, 0.6557, 0.7561], ["Nd", 0.2243, 0.8493, 0.7609], ["O", 0.9479, 0.5111, 0.8695], ["O", 0.1886, 0.0238, 0.8639], ["O", 0.8063, 0.5727, 0.7273], ["O", 0.3221, 0.1369, 0.9608], ["Si", 0.1904, 0.3322, 0.9326], ["O", 0.3229, 0.638, 0.8752], ["Si", 0.9595, 0.422, 0.8426], ["O", 0.1936, 0.8221, 0.6325], ["O", 0.5494, 0.8235, 0.7511], ["O", 0.6737, 0.3439, 0.6302], ["O", 0.6351, 0.8704, 0.6965], ["Si", 0.1511, 0.9021, 0.886], ["O", 0.781, 0.1118, 0.7234], ["Si", 0.1825, 0.0652, 0.9411], ["O", 0.1676, 0.6583, 0.917], ["Si", 0.3984, 0.542, 0.8685], ["O", 0.8357, 0.1896, 0.9599], ["O", 0.7638, 0.5987, 0.8589], ["O", 0.8957, 0.8151, 0.6771], ["O", 0.4558, 0.5734, 0.8369], ["O", 0.6691, 0.0003, 0.8464], ["Nd", 0.0816, 0.2043, 0.87], ["O", 0.8611, 0.056, 0.6741], ["Nd", 0.5142, 0.195, 0.668], ["O", 0.2659, 0.8467, 0.877], ["O", 0.5526, 0.0415, 0.8019], ["Nd", 0.6943, 0.6789, 0.8212], ["O", 0.0385, 0.5198, 0.9621], ["O", 0.1898, 0.392, 0.6287], ["O", 0.5888, 0.5016, 0.9385], ["Si", 0.233, 0.1665, 0.7219], ["O", 0.5081, 0.2527, 0.7685], ["Si", 0.8521, 0.0263, 0.6407], ["O", 0.4704, 0.9577, 0.6285], ["O", 0.9548, 0.504, 0.631], ["Nd", 0.1149, 0.9524, 0.6683], ["Si", 0.656, 0.988, 0.812], ["O", 0.6451, 0.3148, 0.7142], ["O", 0.1868, 0.1899, 0.9211], ["Si", 0.9599, 0.9565, 0.7438], ["Si", 0.7435, 0.5216, 0.9424], ["O", 0.0975, 0.4421, 0.7692], ["O", 0.7967, 0.8739, 0.7378], ["O", 0.3029, 0.5231, 0.6773], ["O", 0.7176, 0.3792, 0.9586], ["O", 0.9885, 0.5046, 0.813], ["Si", 0.9389, 0.0464, 0.8031], ["O", 0.0854, 0.3488, 0.9123], ["O", 0.1608, 0.8007, 0.9634], ["O", 0.0428, 0.9956, 0.9605], ["O", 0.1449, 0.309, 0.9648], ["O", 0.7169, 0.8691, 0.6316], ["Si", 0.9699, 0.4663, 0.779], ["Si", 0.2971, 0.7385, 0.8948], ["O", 0.8388, 0.1504, 0.6266], ["O", 0.5874, 0.8204, 0.8048], ["O", 0.5867, 0.6403, 0.7178], ["O", 0.2799, 0.3271, 0.7291], ["Si", 0.8766, 0.6027, 0.8797], ["Nd", 0.523, 0.4577, 0.7499], ["O", 0.9985, 0.7632, 0.8862], ["O", 0.3279, 0.2991, 0.7897], ["O", 0.7735, 0.4903, 0.6747]]}, "definitions": "The barrier for holes is the channel's valence edge less the insulator's, and that for electrons is the insulator's conduction edge less the channel's. By our own rule, the glass's valence edge passes over one filled level for every 20 anions, which in oxides usually puts it 0.2 to 0.7 eV under the highest, and with nitrogen can put it further. Its conduction edge passes over up to as many empty levels that are spread over fewer than ten atoms.", "run_times": ["r²SCAN and HSE06 on the channel's crystal in our DFT code (4 atoms): 11 s on 16 vCPUs (Intel Xeon).", "melt, quench and vibrations of the glass with PET-MAD, 6 runs (114 atoms): 889 to 2,690 s each on 4 vCPUs (AMD EPYC, Intel Xeon).", "r²SCAN relaxation of the glass in our DFT code, 6 runs (114 atoms): 213 to 522 s each on 16 vCPUs (AMD EPYC, Intel Xeon).", "levels of the glass in our DFT code, once with HSE06 and twice with dielectric-dependent PBE0, 6 runs (114 atoms): 243 to 444 s each on 16 vCPUs (AMD EPYC, Intel Xeon).", "melt and quench of the insulator on the channel with PET-MAD, 10 runs (291 atoms): 892 to 2,633 s each on 16 vCPUs (AMD EPYC, Intel Xeon).", "r²SCAN relaxation of the stack in our DFT code, 10 runs (381 atoms): 456 to 817 s each on 16 vCPUs (AMD EPYC)."]}